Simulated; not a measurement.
{"formula": "CeTe2Se", "space_group": "Cmcm", "property": "band gap", "method": {"name": "HSE06, without phonons or spin–orbit coupling", "program": "dft", "known_error": "In our tests HSE06 left no gap in two magnets that are measured to have one of about 1 eV or more."}, "notes": ["The calculation keeps the crystal's symmetry, so it could miss a gap that needs orbitals or charges to order, or atoms to pair.", "The remaining notes are on the crystal's structure and ground state.", "r²SCAN leaves the 4f electron of trivalent Ce at the Fermi level, which can make an insulator a metal. A partly filled 4f shell has several states in r²SCAN, and a calculation can end in one that is up to 0.1 eV per atom above the lowest.", "r²SCAN+rVV10 can give a metal moments that are too large, or that the real one lacks, and can choose the wrong order."], "caution": "Some of these results are doubtful; see the notes after them.", "structure": {"cell": {"a": 4.295, "b": 25.358, "c": 4.299}, "sites": [["Ce", "4c", 0, 0.178, 0.25], ["Te", "4c", 0, 0.574, 0.25], ["Te", "4c", 0, 0.9261, 0.25], ["Se", "4c", 0, 0.2959, 0.25]], "relaxed_in": "r²SCAN+rVV10", "starting_structure": "a calculated one from the Alexandria database"}, "values": {"band_gap_eV": 0.0}, "ground_state": {"method": "r²SCAN+rVV10", "program": "dft", "energy_above_hull_meV_per_atom": 8, "band_gap_eV": 0.0, "band_gap_with_spin_orbit_eV": 0.0, "magnetic_order": "antiferromagnetic"}, "notes_on_the_results": {"notes": ["HSE06's state is the lower of two that were found with the d or f orbitals filled differently, by 2 meV per atom.", "The remaining notes are on the crystal's structure and ground state.", "The crystal lies 8 meV per atom above another structure of this formula, one built by analogy with a form of NdTe₂Se, in space group Cmcm too, with much the same sites."]}, "run_times": {"this_property": ["HSE06 single point with band energies, with its SCF unconverged (8 atoms, 100 k-points, bands at 8 k-points, spin-polarised): 2.2 min on 16 vCPUs (Intel Xeon).", "HSE06 single point with band energies (8 atoms, 100 k-points, bands at 8 k-points, spin-polarised): 94 min on 16 vCPUs (Intel Xeon).", "HSE06 single point with band energies (8 atoms, 100 k-points, bands at 8 k-points, spin-polarised): 6.7 min on 32 vCPUs (AMD EPYC).", "PBEsol+U single point, 3 runs (8 atoms, 20 k-points, spin-polarised): 12 to 47 s each on 4 vCPUs (AMD EPYC), summing to 73 s.", "PBEsol+U search for the lowest filling of the orbitals (8 atoms, 20 k-points, spin-polarised, light settings): 23 s on 4 vCPUs (AMD EPYC).", "Together these used 29 vCPU-hours."]}}